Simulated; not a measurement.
{"formula": "Co2Ni8Ge", "space_group": "C2/m", "property": "band gap", "method": {"name": "HSE06, without phonons or spin–orbit coupling", "program": "dft", "known_error": "In our tests HSE06 closed several narrow gaps, of up to 0.3 eV, and an optical one of 0.75 eV. A zero can also be false where the real crystal has a lower symmetry."}, "notes": ["The remaining notes are on the crystal's structure and ground state.", "r²SCAN puts the magnetic metals Cr, Fe and Co too low in energy beside many of their compounds, so one that has been made can seem unstable, most of all where that element is among its competing phases.", "r²SCAN can give a metal moments that are too large, or that the real one lacks, and can choose the wrong order."], "structure": {"cell": {"a": 12.67, "b": 3.524, "c": 5.469, "beta": 103.96}, "sites": [["Co", "4i", 0.2728, 0, 0.3675], ["Ni", "4i", 0.0912, 0, 0.4535], ["Ni", "4i", 0.1835, 0, 0.9105], ["Ni", "4i", 0.3617, 0, 0.8138], ["Ni", "4i", 0.4522, 0, 0.2747], ["Ge", "2a", 0, 0, 0]], "relaxed_in": "r²SCAN", "starting_structure": "a calculated one from the Alexandria database"}, "values": {"band_gap_eV": 0.0}, "ground_state": {"method": "r²SCAN", "program": "dft", "energy_above_hull_meV_per_atom": 41, "band_gap_eV": 0.0, "magnetic_order": "ferromagnetic"}, "notes_on_the_results": {"notes": ["Neither spin has a gap at the Fermi level in HSE06."]}, "run_times": {"this_property": ["HSE06 single point with band energies (11 atoms, 135 k-points, bands at 14 k-points, spin-polarised): 16 min on 16 vCPUs (AMD EPYC).", "HSE06 single point (11 atoms, 135 k-points, spin-polarised): 23 min on 16 vCPUs (AMD EPYC).", "Together these used 10 vCPU-hours."]}}